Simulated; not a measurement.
{"formula": "Rb2Mo3As3", "space_group": "P-6m2", "property": "phonon-limited electrical resistivity", "method": {"name": "An attempt at harmonic phonons and their coupling to the electrons by linear response in r²SCAN, without spin–orbit coupling, and then at the Boltzmann equation, whose result our own script scales to the converged plasma energy", "program": "dft", "known_error": "In our tests, several metals that have been made had an imaginary phonon in PBEsol, and of the 48 that didn't, three had one in r²SCAN."}, "notes": ["The second relaxation and the linear response have no dispersion forces."], "caution": "Some of these results are doubtful; see the notes after them.", "structure": {"cell": {"a": 10.403, "c": 4.432}, "sites": [["Rb", "1a", 0, 0, 0], ["Rb", "3k", 0.2053, 0.7947, 0.5], ["Mo", "3j", 0.7577, 0.2423, 0], ["Mo", "3k", 0.5804, 0.4196, 0.5], ["As", "3j", 0.4988, 0.5012, 0], ["As", "3k", 0.8362, 0.1638, 0.5]], "relaxed_in": "r²SCAN+rVV10", "starting_structure": "a calculated one from the Open Quantum Materials Database"}, "values": {"resistivity_300K_microohm_cm": null}, "ground_state": {"method": "r²SCAN+rVV10", "program": "dft", "energy_above_hull_meV_per_atom": 0, "magnetic_order": "none"}, "notes_on_the_results": {"notes": ["No value is given. Its phonons are real at the calculated wavevectors but come out imaginary between them, as they do in a crystal that is nearly unstable, or on a mesh that is too coarse. No larger mesh was tried, by our limits on a calculation's memory and time.", "The run's numbers follow all the same. They may be far off.", "The DFT code relaxed the crystal again in r²SCAN, where its volume is 2.2% larger. Linear response gave its harmonic phonons and their coupling to the electrons, on a mesh that stands for a supercell 13 Å wide. The electrons' smearing of 0.4 eV, with which the phonons were calculated, can hide a weak charge-density wave. For the sums over the Fermi surface, the phonons and their coupling were interpolated onto a much denser mesh.", "By the Boltzmann equation, phonons give a perfect crystal 912 μΩ cm at 300 K, as the inverse of its mean conductivity. It is 24725 in the plane of a and b, and 312 along c.", "Carriers, in r²SCAN: a plasma energy of 1.56 eV, 0.29 states per eV per atom at the Fermi level, and a root mean square speed of 0.29 × 10⁶ m/s. The plasma energy is a root mean square over directions. It is 0.658 in the plane of a and b, and 2.54 along c. The density of states is averaged over much less than 0.1 eV, and a mean over that range differs from it.", "Scattering: λ = 8.68, and λ_tr = 2.31 with each collision counted by how much it turns the current. Half of λ_tr comes from phonons under 1.7 meV. Phonons this soft may be real, or too soft. In our test, r²SCAN gave Cd such phonons, and two to three times its measured resistivity. The lifetime, by Drude's formula, is 2.20 fs.", "In μΩ cm, the resistivity is 1207 λ_tr over the square of the plasma energy in eV, times 1.00 for how fully 300 K excites the phonons, and times 0.80 for the rest: the current favours the states that scatter least, and the bands change within kT of the Fermi level. With only the temperature and the phonons' excitation changed, as in Ziman's formula, it rises by 0.335% per K at 300 K, and falls to 228 μΩ cm at 77 K, where that formula errs high. Half of the resistivity at 77 K comes from phonons under 1.7 meV.", "The mean free path, weighted by the current, is 0.902 nm. That is so short that a real crystal's resistivity would begin to saturate, below this value. A square wire 8 nm wide along c, the best of three directions at right angles, would have 319 μΩ cm, if its walls scatter every electron diffusely. Wires in other directions may differ: in our two tests on cubic metals, they gave up to 7% more in NiAl, and about twice as much in ReO₃.", "By Drude's formula, the resistivity is scaled from the plasma energy on the Fermi surface's mesh to the converged one. The mean free path isn't scaled, and its change with the mesh isn't given. With an eighth of the points on the mesh for the Fermi surface, the resistivity comes out 3% lower, and changes by up to 3% along single directions, and the wire's differs by 3%. The full mesh's density of states is within 3% of the converged one. The phonons' own mesh wasn't refined. At q = (0, 0, 0.5) and q = (0.5, 0, 0.5) in the reciprocal axes of the cell that is given, where a distortion would double the primitive cell, the phonons are merely interpolated, so an instability there could be missed. The usual correction of the interpolated phonons, from a finer mesh of k-points, couldn't be had, so they are interpolated plainly, which can put λ a fifth or more off.", "Its λ is over 1.3, and one so large is often overstated. In our test, three compounds with one got about two to four times the λ that measurements give. The resistivity rises with λ."]}, "run_times": {"this_property": ["r²SCAN single point, 2 runs (16 atoms): 19 s (45 k-points) and 43 s (275 k-points) on 4 vCPUs (Intel Xeon).", "r²SCAN relaxation (16 atoms, 144 k-points, 6 steps): 19 s on 16 vCPUs (Intel Xeon).", "r²SCAN DFPT electron–phonon coupling with its ground state, Boltzmann resistivity and Eliashberg equations (16 atoms, 96 k-points, 12-point q-mesh, 2,592-point fine k- and q-mesh): 26 min on 60 vCPUs (Intel Xeon).", "Together these used 26 vCPU-hours."]}}